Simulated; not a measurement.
{"reaction": "Cr(PF3)3 → Cr(PF3)2 + PF3", "what": "Loss of PF3 from tris(trifluorophosphine)chromium as a neutral molecule, in the gas", "ligands": {"PF3": "trifluorophosphine"}, "about": "Each species is calculated as one uncharged molecule in vacuum, in its lowest form found, whatever its form in a real solid, liquid or vapour. Molecules are chosen to fill series, and some have never been made.", "series": ["Loss of PF3 from M(PF3)3 as a neutral molecule, in the gas", "Loss of PF3 from Cr(PF3)ₙ as a neutral molecule, in the gas"], "method": {"program": "The DFT code, in Gaussian basis sets, with all electrons and scalar relativity (X2C).", "structures": "Shapes, conformers and spins were searched with the learned potential OrbMol-v2. The lowest few of each spin were then relaxed in PBE0-D3(BJ), which also gave the harmonic vibrations. That used x2c-TZVPPall on C and H, and the energies' basis on other atoms.", "energies": "Single points on those structures, each with a search for lower electronic states, in x2c-TZVPPall (quadruple zeta from K on) with added diffuse functions, and with no counterpoise correction. Open shells are unrestricted, and so is a singlet where that lowers it. Each species has the spin that is lowest in ωB97M-V, which is the main method. ωB97M(2) is a double hybrid. Its second-order term can fail badly for a partly filled d shell, above all in the first row.", "CCSD(T)": "On restricted Hartree–Fock orbitals, in x2c-TZVPPall, plus MP2's change on going to x2c-QZVPPall with added diffuse functions. Hf to Hg instead have cc-pwCVTZ-PP and cc-pwCVQZ-PP, with core potentials. The valence is correlated, with any shells just under it, and the rest is frozen. It isn't extrapolated to a complete basis.", "thermal_terms": "An ideal gas at 1 bar, of rigid rotors with PBE0-D3(BJ)'s unscaled harmonic vibrations. The entropy of modes under about 100 cm⁻¹ is damped by Grimme's formula. Only one conformer counts, so entropies and free energies of floppy molecules are rough. All the methods share these terms, and the spin–orbit shift.", "charges_and_bond_orders": "Intrinsic charges and spin populations come from the DFT code's own form of intrinsic atomic orbitals, and bond orders are Wiberg–Mayer indices in similar orbitals.", "spin_orbit_coupling": "Only degenerate radicals' first-order lowering is counted, from their PBE0 orbitals, or for a free atom from the DFT code's built-in PBE atom."}, "check_against_measurements": "On 25 measured binding enthalpies of neutral ligands (mostly CO on transition metals, and amines and ethers on group 13), ωB97M-V is off by a mean of 13 kJ/mol (12%), and misses the marks that were set beforehand. Its changes between like molecules are 52% off, and 23 of the 27 clear ones have the right sign. The other methods' mean errors are PBE0-D3(BJ) 14% (a miss), r²SCAN-D4 17% (a miss), ωB97M(2) 27% (a miss), CCSD(T) 9.9% on 18. CCSD(T)'s leaves out 2 cases with a free Cu atom or opposed spins, withheld by a rule made after this check showed that such values can be far off.", "check_of_the_search": "Of 139 random reactions that were searched again, with 2.5 times the effort and other random starts, 0 of 263 species and 2 of 32 saddles came out over 4 kJ/mol lower. The largest fall in a barrier was 41 kJ/mol (13%). The reaction enthalpies moved by a mean of 0.1 kJ/mol (0.04%). That leaves out 1 whose repeat hadn't ended.", "doubts": ["Some of these results are doubtful; see the notes after them."], "products_less_reactants": {"enthalpy_at_298_K_kJ_per_mol": {"ωB97M-V": 90.1, "PBE0-D3(BJ)": 110.4, "r²SCAN-D4": 124.3, "ωB97M(2)": 121.8, "CCSD(T)": 108.5}, "agreement": "The 5 values agree on its sign. They span 34 kJ/mol, or 38% of ωB97M-V's.", "its_parts_kJ_per_mol": {"ωB97M-V electronic energy": 96.7, "spin–orbit shift": 0.0, "PBE0-D3(BJ) zero-point energy": -5.2, "heating to 298 K": -1.4}, "PBE0-D3(BJ)_entropy_at_298_K_J_per_mol_K": 162, "ωB97M-V_Gibbs_energy_at_1_bar_kJ_per_mol": {"298 K": 42, "500 K": 6, "700 K": -29}, "D3(BJ)_dispersion's_part_of_PBE0's_value_kJ_per_mol": 12.2}, "the_broken_bond_in_PBE0-D3(BJ)": {"ligand": "PF3", "distances_Å": {"Cr–P": 2.303}, "bond_order": 0.64, "relaxed_force_constant_N_per_m": 121, "ligand's_intrinsic_charge_e": -0.03, "ligand's_Bader_charge_e": -0.19, "electronic_energy_to_part_the_unrelaxed_fragments_kJ_per_mol": 125, "their_relaxation_afterwards_kJ_per_mol": {"the rest": -7, "the ligand": -2}}, "ceilings_on_the_rate": {"method": "A rough ceiling, as no path was searched: the equilibrium constant, times the rate at which the two products would rejoin if every collision of hard spheres 5 Å across did so, and at most kT/h. A barrier to rejoining, a change of spin or the need to line up makes the real rate lower, perhaps by powers of ten. It's the forward rate alone, in the high-pressure limit, so a small molecule at a reactor's pressure can be far slower, and a surface far faster. The rates aren't checked against measurements, and an error of 10 kJ/mol changes one 8-fold at 300 °C. The methods share their entropies, whose error can be tenfold too, and isn't in the spread.", "200 °C": {"log10_of_the_rate_per_s": {"ωB97M-V": 8.5, "PBE0-D3(BJ)": 6.2, "r²SCAN-D4": 4.7, "ωB97M(2)": 4.9, "CCSD(T)": 6.4}, "spread_across_methods_in_powers_of_ten": 3.8, "in_ωB97M-V": {"set_by": "the products' parting", "ΔH_kJ_per_mol": 88, "log10_of_the_prefactor_of_exp(−ΔH/RT)_per_s": 18.1}}, "300 °C": {"log10_of_the_rate_per_s": {"ωB97M-V": 10.2, "PBE0-D3(BJ)": 8.4, "r²SCAN-D4": 7.1, "ωB97M(2)": 7.3, "CCSD(T)": 8.5}, "spread_across_methods_in_powers_of_ten": 3.1, "in_ωB97M-V": {"set_by": "the products' parting", "ΔH_kJ_per_mol": 86, "log10_of_the_prefactor_of_exp(−ΔH/RT)_per_s": 18.1}}, "400 °C": {"log10_of_the_rate_per_s": {"ωB97M-V": 11.5, "PBE0-D3(BJ)": 9.9, "r²SCAN-D4": 8.8, "ωB97M(2)": 9.0, "CCSD(T)": 10.0}, "spread_across_methods_in_powers_of_ten": 2.7, "in_ωB97M-V": {"set_by": "the products' parting", "ΔH_kJ_per_mol": 85, "log10_of_the_prefactor_of_exp(−ΔH/RT)_per_s": 18.0}}}, "species": [{"species": "Cr(PF3)3", "name": "tris(trifluorophosphine)chromium", "formula": "CrF9P3", "spin": "quintet", "⟨S²⟩_in_ωB97M-V": 6.088, "spins_tried": ["singlet", "triplet", "quintet"], "electronic_energies_of_other_low_spins_over_this_one_kJ_per_mol": {"singlet": {"ωB97M-V": 12.9, "PBE0-D3(BJ)": 34.5, "r²SCAN-D4": -3.3, "ωB97M(2)": -85.0}, "triplet": {"ωB97M-V": 60.9, "PBE0-D3(BJ)": 64.3, "r²SCAN-D4": 49.6, "ωB97M(2)": 25.0}}, "starts_relaxed": {"by the learned potential": 54, "by DFT, until clearly higher": 9}, "in_PBE0-D3(BJ)": {"bonds_to_the_centre": [{"ligand": "PF3", "count": 1, "distances_Å": {"Cr–P": 2.267}, "bond_order": 0.64, "relaxed_force_constant_N_per_m": 147, "ligand's_intrinsic_charge_e": -0.15}, {"ligand": "PF3", "count": 2, "distances_Å": {"Cr–P": 2.303}, "bond_order": 0.64, "relaxed_force_constant_N_per_m": 121, "ligand's_intrinsic_charge_e": -0.03}], "angles_degrees": {"P–Cr–P": [97, 98, 163]}, "centre's_charge_e": {"intrinsic": 0.22, "Bader": 0.64}, "centre's_intrinsic_spin_population": 4.0, "dipole_moment_D": 1.69, "highest_filled_level_eV": -5.49, "orbital_gap_eV": 2.57, "zero_point_energy_kJ_per_mol": 79.9, "entropy_at_298_K_J_per_mol_K": 559, "strongest_harmonic_infrared_bands_[cm⁻¹,km/mol]": [[489, 488], [838, 1204], [863, 289], [873, 496], [898, 330]], "atoms_Å": "Cr 0.000 0.000 0.000; F 2.239 2.442 -0.849; P 0.968 1.611 -1.266; F 1.444 1.415 -2.754; F -0.024 2.803 -1.490; F 0.158 0.291 3.469; P 0.545 0.868 2.062; F 0.059 2.328 2.326; F 2.073 1.015 2.342; F -2.038 -0.228 -2.572; P -1.073 -1.102 -1.712; F -0.140 -1.682 -2.820; F -2.015 -2.353 -1.597"}}, {"species": "Cr(PF3)2", "name": "bis(trifluorophosphine)chromium", "formula": "CrF6P2", "spin": "quintet", "⟨S²⟩_in_ωB97M-V": 6.289, "spins_tried": ["singlet", "triplet", "quintet"], "starts_relaxed": {"by the learned potential": 54, "by DFT, until clearly higher": 9}, "in_PBE0-D3(BJ)": {"bonds_to_the_centre": [{"ligand": "PF3", "count": 2, "distances_Å": {"Cr–P": 2.266}, "bond_order": 0.75, "relaxed_force_constant_N_per_m": 138, "ligand's_intrinsic_charge_e": -0.18}], "angles_degrees": {"P–Cr–P": [93]}, "centre's_charge_e": {"intrinsic": 0.35, "Bader": 0.62}, "centre's_intrinsic_spin_population": 4.28, "dipole_moment_D": 4.51, "highest_filled_level_eV": -4.87, "orbital_gap_eV": 2.18, "zero_point_energy_kJ_per_mol": 52.3, "entropy_at_298_K_J_per_mol_K": 447, "strongest_harmonic_infrared_bands_[cm⁻¹,km/mol]": [[493, 198], [799, 813], [820, 203], [880, 238], [894, 361]], "atoms_Å": "Cr 0.000 0.000 0.000; F 2.669 -1.713 -0.803; P 2.065 -0.857 0.366; F 2.550 -1.840 1.514; F 3.208 0.193 0.601; F -0.183 2.096 -2.785; P 0.667 1.154 -1.832; F 1.266 0.293 -3.000; F 1.813 2.202 -1.601"}}, {"species": "PF3", "name": "phosphorus trifluoride", "formula": "F3P", "smiles": "FP(F)F", "spin": "singlet"}], "notes_on_the_results": {"doubts": ["The methods disagree on the spin of Cr(PF3)3: the singlet is lower in r²SCAN-D4 and ωB97M(2). Every value is for the quintet.", "CCSD(T) is unsure for Cr(PF3)2, whose T1 diagnostic is 0.051."]}, "run_times": ["search over shapes, conformers and spins, with the learned potential OrbMol-v2, 3 runs (4 to 13 atoms): 13 to 82 s each on 4 vCPUs (AMD EPYC, Intel Xeon).", "PBE0-D3(BJ) relaxations and vibrations, in the DFT code, 2 runs (9 to 13 atoms): 2,753 to 12,398 s each on 8 vCPUs (AMD EPYC).", "single points in four functionals, with PBE0's charges and bond orders, in the DFT code, 4 runs (9 to 13 atoms): 118 to 1,080 s each on 8 vCPUs (AMD EPYC).", "PBE0-D3(BJ) relaxations and vibrations, in the DFT code (4 atoms): 23 s on 4 vCPUs (AMD EPYC).", "single points in four functionals, with PBE0's charges and bond orders, in the DFT code (4 atoms): 13 s on 4 vCPUs (AMD EPYC).", "CCSD(T) in a triple-zeta basis, and MP2 in a quadruple-zeta one, in the DFT code (13 atoms): 147 s on one H200.", "CCSD(T) in a triple-zeta basis, and MP2 in a quadruple-zeta one, in the DFT code, in which at least one calculation stopped for want of memory (9 atoms): 1,703 s on 16 vCPUs (AMD EPYC).", "CCSD(T) in a triple-zeta basis, and MP2 in a quadruple-zeta one, in the DFT code (9 atoms): 1,858 s on 32 vCPUs (AMD EPYC).", "CCSD(T) in a triple-zeta basis, and MP2 in a quadruple-zeta one, in the DFT code (4 atoms): 8 s on 4 vCPUs (AMD EPYC).", "PBE0-D3(BJ) single points of the two unrelaxed fragments, in the DFT code (9 atoms): 44 s on 4 vCPUs (AMD EPYC)."]}